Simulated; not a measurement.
{"material": "amorphous Al₅₇Si₂₆B₁₀Y₇ oxide", "family": "silicate glasses and oxynitrides", "design": {"base": "Al", "second": "Si", "second_percent": 26, "third": "Y", "third_percent": 7, "fourth": "B", "fourth_percent": 10, "nitrogen": 0}, "nominal_atomic_percent": {"Al": 21.67, "B": 3.8, "O": 61.98, "Si": 9.89, "Y": 2.66}, "method": "One cell of this glass, which learned potentials quenched from the melt and DFT then relaxed. One cell's values scatter about the glass's. Springs kept the hot anions from pairing. So fast a quench leaves more disorder than a real glass has, and the composition may really crystallise or unmix. VASP then calculated the cells in r²SCAN+rVV10 at one k-point, without spin. A cell counts as relaxed if no force is over 0.15 eV/Å. A learned potential proposes how the ions follow a strain or a field, and directions in which it slides are pinned. That can leave one cell's modulus a fifth too high. The moduli are Voigt's averages, an upper bound. Neighbours are counted within 1.32 times the cation's usual distance to its three nearest anions, and their means are over the cations. The mean bond length averages each kind of bond's median. The formation energy is from the elements' crystals and molecules, whose runs had their own cutoff and k-meshes, with no correction. The electrons' responses are plain r²SCAN's. The spectrum is of independent electrons on a finer mesh, with the empty bands raised by HSE06's shift. Tauc's line is fitted where α is 30,000 to 200,000 per cm, and no gap is given where it ends well below the cells' lowest transitions. The index is at 633 nm, from ε∞ in a finite field, with that spectrum's dispersion.", "check_against_measurements": {"summary": "Against measurements on dense films and bulk glasses of oxides and oxynitrides, this method's mean error, and its root-mean-square error in a change, were: density 1% low and 5% (45 cases); Young's modulus 18% low and 21% (29 cases); index 1% high and 3% (34 cases); dielectric constant κ 3% low and 37% (76 cases); Tauc gap 13% low and 23% (31 cases, and 1 with no value). Over amorphous materials of all sorts, they were 1% high and 2% for 50 bond lengths, and 1% high and 13% for 53 coordination numbers. No formation energy or thermal conductivity was compared.", "properties": {"density": {"bar": "met", "least_change_taken_as_resolved": "12%"}, "Young's modulus": {"bar": "missed, with an error in a change of 21% (23% among films), against a bar of 11% and 64% for predicting no change", "least_change_taken_as_resolved": "26%"}, "refractive index": {"bar": "missed, with an error in a change of 4.1% among films, against a bar of 3.5% and 19% for predicting no change", "least_change_taken_as_resolved": "7%"}, "dielectric constant κ": {"bar": "missed, with an error in a change of 37% (45% among films), against a bar of 15% and 90% for predicting no change", "least_change_taken_as_resolved": "57%"}, "Tauc gap": {"bar": "missed, with an error in a change of 23%, against a bar of 9% and 39% for predicting no change", "least_change_taken_as_resolved": "26%"}, "mean bond length": {"bar": "missed, with an error in a change of 2.7% among films, against a bar of 2% and 22% for predicting no change", "least_change_taken_as_resolved": "4%"}, "mean coordination number": {"bar": "missed, with an error in a change of 13% (15% among films), against a bar of 10% and 69% for predicting no change", "least_change_taken_as_resolved": "17%"}}}, "atoms_in_the_cell": {"Al": 22, "B": 4, "O": 62, "Si": 10, "Y": 2}, "density_g_per_cm3": 2.897, "youngs_modulus_gpa": 104.959, "mean_coordination": 4.237, "mean_bond_length_angstrom": 1.768, "formation_energy_ev_per_atom": -3.089, "static_dielectric_constant": 6.936, "refractive_index": 1.618, "tauc_gap_ev": 6.277, "bulk_modulus_gpa": 75.731, "shear_modulus_gpa": 41.355, "electronic_dielectric_constant": 2.583, "hse06_gap_between_levels_at_gamma_ev": 5.872, "failures": [], "structure_from_the_learned_potential": {"cubic_cell_side_angstrom": 10.635, "positions_angstrom": {"Al": [[6.283, 8.306, 1.104], [0.626, 2.582, 2.323], [6.178, 0.409, 2.578], [6.866, 6.315, 7.216], [3.802, 0.062, 3.958], [9.307, 7.483, 3.775], [5.923, 1.142, 5.533], [1.985, 4.918, 6.723], [8.345, 8.249, 8.312], [9.945, 6.098, 6.44], [6.14, 8.361, 4.203], [8.119, 4.715, 9.312], [9.293, 4.578, 3.463], [0.601, 4.859, 9.176], [7.043, 5.983, 2.128], [4.676, 0.837, 9.74], [6.037, 9.576, 7.729], [9.361, 6.861, 0.436], [6.338, 2.609, 0.45], [7.13, 2.828, 3.564], [8.341, 9.901, 5.641], [5.816, 5.466, 10.354]], "B": [[0.855, 2.072, 9.648], [7.856, 2.479, 7.601], [1.361, 2.728, 5.384], [3.768, 8.97, 0.165]], "O": [[9.459, 0.41, 5.053], [6.627, 5.171, 5.966], [9.283, 8.15, 9.802], [7.955, 8.487, 4.577], [7.366, 9.734, 8.942], [1.04, 9.355, 8.318], [3.111, 6.174, 6.363], [0.336, 3.201, 9.849], [10.56, 4.151, 2.383], [8.847, 6.652, 2.251], [0.291, 5.038, 7.404], [8.357, 1.289, 7.997], [1.266, 9.705, 5.85], [8.853, 2.918, 4.275], [4.626, 10.325, 8.303], [1.721, 4.015, 5.271], [6.669, 5.634, 8.792], [3.91, 10.309, 0.177], [9.323, 9.23, 7.037], [2.757, 6.253, 1.656], [2.024, 1.979, 1.482], [4.562, 3.9, 7.055], [4.103, 5.792, 3.866], [9.992, 1.321, 2.458], [4.185, 0.689, 5.578], [6.621, 7.973, 7.575], [2.577, 7.84, 4.419], [0.733, 2.178, 4.224], [4.492, 4.521, 9.702], [1.375, 0.947, 9.454], [0.346, 7.522, 0.959], [7.529, 4.545, 3.023], [1.515, 1.949, 6.456], [0.046, 8.526, 3.776], [7.101, 4.092, 0.012], [1.636, 6.027, 9.915], [2.329, 4.135, 8.275], [6.762, 9.926, 1.38], [6.722, 10.329, 6.283], [2.211, 10.195, 3.532], [2.456, 8.468, 0.167], [9.578, 5.421, 9.979], [8.613, 6.616, 7.42], [3.565, 3.766, 2.369], [0.419, 7.411, 6.422], [6.294, 7.468, 2.723], [4.338, 1.229, 2.746], [9.27, 0.408, 10.304], [5.267, 9.759, 3.614], [4.799, 8.075, 0.203], [5.083, 7.649, 5.383], [7.157, 6.781, 0.437], [9.515, 5.904, 4.703], [8.363, 3.645, 7.982], [6.96, 1.013, 4.108], [3.853, 2.036, 8.67], [4.59, 2.212, 0.455], [5.324, 5.412, 1.498], [6.568, 1.319, 9.872], [6.706, 2.451, 6.763], [5.687, 3.043, 4.699], [6.788, 2.071, 1.995]], "Si": [[3.576, 2.278, 1.747], [3.701, 6.855, 5.05], [5.842, 3.807, 6.113], [0.349, 8.894, 6.957], [7.982, 0.53, 9.412], [3.901, 5.337, 2.34], [1.47, 9.012, 4.325], [9.808, 1.558, 4.037], [3.849, 3.663, 8.529], [1.826, 6.963, 0.539]], "Y": [[2.63, 0.446, 7.366], [0.287, 9.619, 10.374]]}}, "structure_relaxed_by_dft": {"cubic_cell_side_angstrom": 10.616, "positions_angstrom": {"Al": [[6.288, 8.291, 1.098], [0.62, 2.587, 2.308], [6.181, 0.407, 2.573], [6.849, 6.304, 7.201], [3.793, 0.063, 3.944], [9.281, 7.475, 3.769], [5.91, 1.141, 5.523], [1.973, 4.921, 6.72], [8.33, 8.233, 8.301], [9.914, 6.075, 6.426], [6.132, 8.347, 4.196], [8.102, 4.71, 9.293], [9.276, 4.586, 3.448], [0.599, 4.842, 9.168], [7.025, 5.965, 2.127], [4.669, 0.84, 9.718], [6.019, 9.555, 7.714], [9.336, 6.844, 0.438], [6.332, 2.608, 0.446], [7.122, 2.82, 3.559], [8.325, 9.893, 5.636], [5.799, 5.464, 10.334]], "B": [[0.863, 2.059, 9.642], [7.847, 2.473, 7.58], [1.364, 2.729, 5.375], [3.77, 8.956, 0.168]], "O": [[9.456, 0.411, 5.055], [6.615, 5.167, 5.943], [9.268, 8.131, 9.787], [7.938, 8.474, 4.576], [7.355, 9.715, 8.926], [1.048, 9.318, 8.299], [3.1, 6.181, 6.375], [0.346, 3.189, 9.849], [10.543, 4.159, 2.37], [8.83, 6.63, 2.253], [0.281, 5.025, 7.396], [8.346, 1.277, 7.97], [1.265, 9.682, 5.83], [8.842, 2.926, 4.281], [4.611, 10.301, 8.292], [1.733, 4.018, 5.264], [6.646, 5.616, 8.771], [3.906, 10.299, 0.179], [9.306, 9.212, 7.026], [2.747, 6.242, 1.678], [2.01, 1.98, 1.454], [4.55, 3.904, 7.039], [4.105, 5.769, 3.881], [9.958, 1.336, 2.45], [4.174, 0.689, 5.565], [6.606, 7.958, 7.563], [2.567, 7.816, 4.397], [0.741, 2.178, 4.204], [4.474, 4.517, 9.693], [1.384, 0.935, 9.429], [0.338, 7.503, 0.969], [7.514, 4.533, 3.016], [1.496, 1.947, 6.451], [0.039, 8.512, 3.757], [7.087, 4.09, 0.011], [1.633, 6.01, 9.909], [2.315, 4.129, 8.265], [6.778, 9.906, 1.382], [6.709, 10.316, 6.277], [2.208, 10.175, 3.505], [2.457, 8.448, 0.181], [9.562, 5.409, 9.963], [8.595, 6.604, 7.415], [3.553, 3.752, 2.372], [0.41, 7.387, 6.396], [6.285, 7.456, 2.718], [4.332, 1.226, 2.732], [9.272, 0.415, 10.277], [5.266, 9.75, 3.61], [4.808, 8.062, 0.192], [5.067, 7.652, 5.379], [7.155, 6.763, 0.436], [9.482, 5.896, 4.696], [8.354, 3.639, 7.969], [6.963, 1.013, 4.105], [3.849, 2.036, 8.65], [4.584, 2.211, 0.445], [5.314, 5.403, 1.5], [6.56, 1.324, 9.844], [6.687, 2.451, 6.748], [5.67, 3.033, 4.68], [6.775, 2.07, 1.992]], "Si": [[3.567, 2.272, 1.734], [3.691, 6.843, 5.05], [5.825, 3.804, 6.09], [0.347, 8.869, 6.937], [7.975, 0.529, 9.392], [3.895, 5.323, 2.352], [1.466, 8.995, 4.303], [9.793, 1.561, 4.037], [3.838, 3.662, 8.513], [1.82, 6.947, 0.555]], "Y": [[2.62, 0.442, 7.354], [0.295, 9.59, 10.349]]}}, "run_times": ["melt and quench on the learned potential PET-MAD-S 1.6 (with VASP's single points, to correct its pressure), 6 runs (97 to 100 atoms): 3,266 to 5,805 s each on 4 vCPUs (AMD EPYC, Intel Xeon).", "r²SCAN+rVV10 relaxation in VASP, 6 runs (97 to 100 atoms): 222 to 500 s each on 16 vCPUs (AMD EPYC, Intel Xeon).", "r²SCAN response to a field in VASP, 4 runs (97 to 100 atoms): 670 to 1,412 s each on 16 vCPUs (AMD EPYC, Intel Xeon).", "r²SCAN+rVV10 force constants in VASP, 4 runs (97 to 100 atoms): 441 to 550 s each on 16 vCPUs (AMD EPYC, Intel Xeon).", "r²SCAN+rVV10 elastic constants in VASP, 6 runs (97 to 100 atoms): 521 to 1,017 s each on 16 vCPUs (AMD EPYC, Intel Xeon).", "HSE06 levels in VASP, 4 runs (97 to 100 atoms): 189 to 1,157 s each on 16 vCPUs (AMD EPYC, Intel Xeon).", "r²SCAN optical spectrum in VASP, 4 runs (97 to 100 atoms): 539 to 848 s each on 16 vCPUs (AMD EPYC, Intel Xeon)."]}